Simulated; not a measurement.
{"formula": "Pb2NbO2(SeO3)2Cl", "space_group": "P2_1", "property": "the gap in a hybrid whose share of exact exchange follows the crystal's screening", "method": {"name": "a dielectric-dependent hybrid, starting from the crystal as relaxed in r²SCAN", "program": "dft", "run_in": "DD-r²SCANH with spin–orbit coupling", "in_general": "DD-r²SCANH is r²SCAN with a share 1/ε∞ of exact exchange at every range. Elements beyond Ni bring spin–orbit coupling, except beside some lanthanides. Zero-point motion, narrowing wide gaps by up to 1 eV, is omitted. Allowing for both, over 39 solids (Riemelmoser et al., 2026, Nat. Commun. 17, 8323) its mean error was 0.1 eV for gaps under 4.5 eV and 0.4 above. HSE06 rivals it only below 2 eV. The DFT code gives the permittivity and the levels, and our own scripts find the band edges among them.", "caveats": ["This hybrid has no fitted number, but its authors chose r²SCAN as its base by agreement with measured band gaps, and this crystal may have been among those compared."]}, "notes": ["The DFT code calculated the crystal as relaxed in r²SCAN, with no atom moved, in the dielectric-dependent hybrid DD-r²SCANH, which here is r²SCAN with 23.6% exact exchange at every range."], "values": {"band_gap_by_DD-r²SCANH_in_eV": 4.47, "excess_of_the_least_direct_gap_over_the_band_gap_by_DD-r²SCANH_in_eV": 0.19, "electronic_permittivity_by_r²SCAN": 4.23}, "structure": {"cell": {"a": 8.656, "b": 5.429, "c": 10.803, "beta": 112.31}, "sites": [["Pb", "2a", 0.1837, 0, 0.202], ["Pb", "2a", 0.3122, 0.4523, 0.5213], ["Nb", "2a", 0.342, 0.4465, 0.9302], ["Se", "2a", 0.1142, 0.9479, 0.7932], ["Se", "2a", 0.483, 0.4443, 0.2715], ["Cl", "2a", 0.1421, 0.9306, 0.4523], ["O", "2a", 0.0918, 0.3998, 0.2654], ["O", "2a", 0.1262, 0.2184, 0.8807], ["O", "2a", 0.1759, 0.7344, 0.923], ["O", "2a", 0.3185, 0.3815, 0.1267], ["O", "2a", 0.3289, 0.505, 0.7648], ["O", "2a", 0.421, 0.6967, 0.3339], ["O", "2a", 0.4383, 0.2198, 0.3672], ["O", "2a", 0.4695, 0.1415, 0.9637]], "relaxed_in": "r²SCAN", "starting_structure": "a measured one from the Crystallography Open Database"}, "notes_on_the_results": {"notes": ["That share is the inverse of the electronic permittivity, which by perturbation theory in r²SCAN is 4.23, the mean of the principal values 3.78, 4.32 and 4.61.", "Band gap in DD-r²SCANH, with spin–orbit coupling: 4.47 eV, indirect, from a point near k = (0, 0.39, 0.47) to Γ. The least direct gap is 4.66 eV, at the zone-boundary point k = (0, 0, 0.5). Without the coupling the band gap is 4.48 eV. The change that the coupling makes was found on a coarser k-mesh. Here k is in the reciprocal axes of the conventional cell."]}, "run_times": {"this_calculation": ["r²SCAN DFPT permittivity and Born charges with their ground state (28 atoms, 36 k-points, further k-points of its own for the field's response): 49 s on 16 vCPUs (AMD EPYC).", "r²SCAN-based global hybrid single point with band energies (28 atoms, 30 k-points, bands at 7 k-points): 2.7 min on 32 vCPUs (AMD EPYC).", "r²SCAN-based global hybrid single point with band energies (28 atoms, 9 k-points, bands at 8 k-points): 6.7 min on 16 vCPUs (AMD EPYC).", "r²SCAN+SOC single point with band energies (28 atoms, 12 k-points, with a search for the band edges over many further k-points): 52 s on 16 vCPUs (Intel Xeon).", "r²SCAN-based global hybrid+SOC single point with band energies (28 atoms, 9 k-points, bands at 3 k-points): 5.0 min on 32 vCPUs (AMD EPYC).", "Together these used 6.3 vCPU-hours."]}}